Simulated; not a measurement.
{"formula": "C14H16N2O2", "space_group": "P2_1", "property": "effective masses", "method": {"name": "r²SCAN+rVV10 without spin–orbit coupling or phonons, as the bare bands' conductivity masses, averaged over each edge's carriers at 300 K", "program": "The DFT code and BoltzTraP2 26.3.1"}, "notes": ["A carrier's mass is the harmonic mean over directions.", "The distance to the next band is the least at one k-point, among the states within 0.1 eV of the edge.", "A density-of-states mass gives the effective density of states at 300 K, and can lie under the conductivity mass where a band isn't parabolic.", "Values are capped at 50 mₑ. A heavier mass is only rough, and the interpolation's noise can make it far too light.", "Coordinates of k are in the reciprocal axes of the conventional cell.", "The remaining notes are on the crystal's structure and ground state.", "In a crystal of molecules, the gap in r²SCAN+rVV10 was typically 35 to 45% narrower than by G₀W₀ in our tests."], "values": {"electron_mass_mₑ": 5.7, "electron_masses_by_direction_mₑ": {"along b": 3.0, "at 2° from a": 5.5, "at 2° from the normal to the ab plane": "over 50"}, "electron_density_of_states_mass_mₑ": 8.2, "effective_density_of_conduction_states_at_300_K_per_cm3": 5.9e+20, "conduction_bottom_at": "zone-boundary point k = (0.5, 0.5, 0)", "distance_to_the_next_conduction_band_eV": 0.0, "hole_mass_mₑ": 26, "hole_masses_by_direction_mₑ": {"along b": 12, "at 5° from c": 45, "at 5° from the normal to the bc plane": "over 50"}, "hole_density_of_states_mass_mₑ": 13, "effective_density_of_valence_states_at_300_K_per_cm3": 1.1e+21, "valence_top_at": "zone-boundary point k = (0, 0, 0.5)", "distance_to_the_next_valence_band_eV": 0.0}, "structure": {"cell": {"a": 5.934, "b": 8.93, "c": 11.38, "beta": 93.35}, "sites": [["C", "2a", 0.0226, 0, 0.3778], ["C", "2a", 0.0355, 0.3588, 0.6654], ["C", "2a", 0.0705, 0.3589, 0.2338], ["C", "2a", 0.1148, 0.7762, 0.2544], ["C", "2a", 0.1209, 0.5786, 0.5519], ["C", "2a", 0.1519, 0.0707, 0.7214], ["C", "2a", 0.1747, 0.9095, 0.7571], ["C", "2a", 0.1938, 0.5053, 0.204], ["C", "2a", 0.1988, 0.5263, 0.0716], ["C", "2a", 0.2406, 0.2928, 0.6366], ["C", "2a", 0.3226, 0.5134, 0.5219], ["C", "2a", 0.3807, 0.3717, 0.5635], ["C", "2a", 0.3793, 0.4452, 0.9026], ["C", "2a", 0.4683, 0.0697, 0.1342], ["H", "2a", 0.0898, 0.2715, 0.1685], ["H", "2a", 0.0728, 0.6887, 0.5191], ["H", "2a", 0.0942, 0.8189, 0.1635], ["H", "2a", 0.14, 0.3194, 0.3192], ["H", "2a", 0.1826, 0.0489, 0.3564], ["H", "2a", 0.2098, 0.4579, 0.8623], ["H", "2a", 0.2671, 0.8445, 0.6946], ["H", "2a", 0.2928, 0.7893, 0.2831], ["H", "2a", 0.2689, 0.9042, 0.8427], ["H", "2a", 0.2966, 0.0562, 0.0959], ["H", "2a", 0.3668, 0.5097, 0.2426], ["H", "2a", 0.4344, 0.5702, 0.4641], ["H", "2a", 0.4439, 0.3344, 0.8821], ["H", "2a", 0.4678, 0.6781, 0.8929], ["H", "2a", 0.4654, 0.0698, 0.2302], ["H", "2a", 0.4642, 0.8194, 0.4615], ["O", "2a", 0.0679, 0.6034, 0.0125], ["O", "2a", 0.3644, 0.4444, 0.0296], ["N", "2a", 0.0573, 0.6185, 0.2561], ["N", "2a", 0.3064, 0.1493, 0.6739]], "relaxed_in": "r²SCAN+rVV10", "starting_structure": "a measured one from the Crystallography Open Database"}, "ground_state": {"method": "r²SCAN+rVV10", "program": "dft", "energy_above_hull_meV_per_atom": 166, "magnetic_order": "none"}, "notes_on_the_results": {"notes": ["Electrons, whose edge lies at the zone-boundary point k = (0.5, 0.5, 0): 2.95 mₑ along b, 5.55 at 2° from a and 130 at 2° from the normal to the ab plane, with a harmonic mean of 5.69. Their density-of-states mass, with all bands and valleys, is 8.22 mₑ. Two bands meet at the edge, to within 5 meV.", "Holes, whose edge lies at the zone-boundary point k = (0, 0, 0.5): 12.2 mₑ along b, 44.6 at 5° from c and 89 at 5° from the normal to the bc plane, with a harmonic mean of 25.9. Their density-of-states mass, with all bands and valleys, is 12.6 mₑ. At the edge's own wavevector, the next band lies 0.13 eV lower. Among the states within 0.1 eV of the edge, that vertical distance falls to zero.", "The remaining notes are on the crystal's structure and ground state.", "Its volume ends 6% smaller than in the measured structure from which it began. The calculation leaves out thermal and zero-point expansion."], "on_the_method": {"known_error": "We have no test on crystals of molecules or on bands as narrow as its electrons' and holes', whose masses depend strongly on the functional, and whose real carriers often hop as small polarons."}}, "run_times": {"this_property": ["r²SCAN+rVV10 single point with band energies, 6 runs (68 atoms, 16 k-points): from 8 s (bands at 1 k-point) to 3.3 min (bands at 320 k-points) on 16 vCPUs, summing to 8.4 min.", "BoltzTraP2, band interpolation and Boltzmann transport (68 atoms, 6 bands, 411 irreducible k-points): 3 s on 4 vCPUs (Intel Xeon).", "Together these used 2.2 vCPU-hours."]}}